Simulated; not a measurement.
{"material": "NbPd₃ on c-BN(001)", "family": "contacts to nitride semiconductors", "design": {"semiconductor": "c-BN", "face": "(001)", "contact": "NbPd3"}, "name": "NbPd₃ on c-BN(001)", "semiconductor": "c-BN", "semiconductor_face": "(001)", "contact": "NbPd3", "contact_structure": "relaxed from COD 1538101", "contact_space_group": "I4/mmm", "spin": "none, so any magnetic order is left out", "terminating_element": null, "segregated_element": null, "method": "Periodic cells of alternating semiconductor and contact, each with two interfaces and its own orientation of the contact, which takes the strain. The learned potential PET-MAD chose each cell's endings and arrangement. Our DFT code then relaxed all but the semiconductor's middle in r²SCAN (PAW, 480 eV). A barrier joins r²SCAN's Fermi level to the bulk's HSE06 band edges through the electrostatic potential in that middle, with spin–orbit coupling in the valence edge. It and the interface energy are means of the cell's two interfaces. The interface energy is against the bulk semiconductor and the strained contact, whose strain energy is the learned potential's, at the chemical potentials given, which are in the middle of any range that is left free, and against the pure element for any added atoms. That with no reservoir has each cell at the potentials that favour it least, of those that the two crystals allow. A relaxation has settled once its forces are under 0.12 eV/Å and the next step promises under 0.03 eV, or once they are under 0.35 eV/Å and two steps have gained under 0.03 eV.", "check_against_measurements": {"summary": "This method failed its comparison with measurements on such contacts. Against published electron barriers of 13 contacts on GaN and AlN, it was 1.16 eV off (root mean square), though studies of n-type and p-type layers differ by more than that among themselves. Within one study, the difference between two contacts was 1.00 eV off, which is worse than the 0.42 eV of predicting none. AlGaN₂, BN, most compounds and interface energies are unchecked. That comparison came before the search was made to favour stoichiometric faces, and a rerun of most of its cases was still worse than predicting none. The calculated gaps of GaN and AlN are 3.15 and 5.61 eV, against a measured 3.43 (Liu et al., MRS Proceedings) and 6.02 (Physical Review B 82, 075208, 2010). So these values are this method's, and aren't known to be a real contact's.", "properties": {}}, "notes": ["every interface is clean and at 0 K; the search lets the outer 3 to 4 Å of each crystal mix, which for a reactive metal can take up most or all of the contact, as that may be only 11 Å thick", "the search is short and can miss the lowest arrangement, and the barriers have no image lowering or band bending", "the k-mesh is shifted to leave out the zone's centre, so states at a band's very edge aren't sampled; a negative barrier means that the Fermi level lies in the band, and its size is rough", "VASP supplied the band edges' small steps from the k-mesh to the true extrema, and the spin–orbit shift", "in choosing the cells, any more or less N than a stoichiometric face has was priced at whichever end of the semiconductor's range of chemical potentials favours it least"], "electron_barrier_eV": 3.01, "hole_barrier_eV": 2.77, "hse06_band_gap_eV": 5.78, "interface_energy_J_per_m2": 3.84, "interface_energy_with_no_reservoir_J_per_m2": 4.31, "values_are": "means over the cells", "cells_without_a_result": 0, "barrier_standard_error_eV": 0.32, "barrier_standard_error_is": "from these cells' scatter", "chemical_potentials_against_the_elements_eV": {"B": -1.32, "N": -1.32, "Nb": -0.89, "Pd": -0.3}, "cells": [{"contact_face": "(001)", "contact_strains_percent": [3.5, 3.5], "area_angstrom2": 32.6, "formula": "B45N46Nb8Pd20", "electron_barrier_eV": 2.7, "hole_barrier_eV": 3.09, "interface_energy_J_per_m2": 3.59, "k_mesh": [6, 6, 1], "largest_force_eV_per_angstrom": 0.277, "relaxation_settled": true, "thickest_mixed_layer_angstrom": 0.0, "contact_atoms": 28, "contact_atoms_over_3.6_angstrom_from_the_semiconductors": 16, "structure_from_the_learned_potential": {"lattice_angstrom": [[2.555, 5.11, 0.0], [-5.11, 2.555, 0.0], [-2.547, 0.004, 30.621]], "species": ["Pd", "Pd", "Pd", "Pd", "Nb", "Nb", "Pd", "Pd", "N", "N", "N", "B", "B", "B", "B", "B", "N", "N", "N", "N", "N", "B", "B", "B", "B", "B", "N", "N", "N", "N", "N", "B", "B", "B", "B", "B", "N", "N", "N", "N", "N", "B", "B", "B", "B", "B", "N", "N", "N", "N", "N", "B", "B", "B", "B", "B", "N", "N", "N", "N", "N", "B", "B", "B", "B", "B", "N", "N", "N", "N", "N", "B", "B", "B", "B", "B", "N", "N", "N", "N", "N", "B", "B", "B", "B", "B", "N", "N", "N", "N", "N", "B", "B", "B", "B", "B", "N", "N", "N", "Pd", "Pd", "Nb", "Nb", "Pd", "Pd", "Pd", "Pd", "Pd", "Pd", "Nb", "Nb", "Pd", "Pd", "Pd", "Pd", "Pd", "Pd", "Nb", "Nb"], "cartesian_positions_angstrom": [[-1.266, 5.105, -11.608], [1.285, 3.828, -11.446], [0.004, 1.274, -11.394], [-2.551, 2.553, -11.324], [-1.898, 6.623, -9.53], [-0.648, 3.575, -9.526], [-3.698, 4.594, -9.004], [1.148, 5.604, -9.012], [-1.274, 5.101, -8.15], [-3.802, 2.627, -8.038], [-1.308, 2.453, -8.037], [-0.085, 5.121, -7.203], [-2.455, 5.089, -7.198], [-5.027, 2.575, -7.19], [-2.557, 2.546, -7.194], [-0.085, 2.519, -7.193], [-2.575, 6.382, -6.34], [0.025, 3.821, -6.346], [-0.0, 1.273, -6.301], [-2.543, 3.836, -6.294], [-0.011, 6.369, -6.288], [1.282, 3.83, -5.416], [-3.819, 3.831, -5.392], [-1.285, 1.264, -5.391], [-1.273, 3.829, -5.388], [-1.281, 6.38, -5.389], [1.277, 2.552, -4.516], [-1.274, 2.545, -4.511], [-3.831, 2.547, -4.514], [1.279, 5.102, -4.515], [-1.279, 5.107, -4.508], [0.004, 5.11, -3.603], [-2.553, 2.552, -3.603], [-2.556, 5.116, -3.602], [-0.001, -0.003, -3.606], [0.005, 2.557, -3.603], [0.0, 6.387, -2.71], [-2.555, 3.832, -2.71], [-2.555, 6.387, -2.71], [0.0, 1.278, -2.71], [0.0, 3.832, -2.71], [1.278, 3.832, -1.807], [-1.278, 1.278, -1.807], [-1.278, 3.832, -1.807], [-1.278, 6.387, -1.807], [-3.832, 3.832, -1.807], [1.278, 5.11, -0.903], [-1.278, 2.555, -0.903], [-1.278, 5.11, -0.903], [-3.832, 2.555, -0.903], [-3.832, 5.11, -0.903], [-2.555, 5.11, 0.0], [0.0, 0.0, 0.0], [0.0, 2.555, 0.0], [0.0, 5.11, 0.0], [-2.555, 2.555, 0.0], [-2.555, 6.387, 0.903], [0.0, 1.278, 0.903], [0.0, 3.832, 0.903], [0.0, 6.387, 0.903], [-2.555, 3.832, 0.903], [-1.278, 3.832, 1.807], [-1.278, 6.387, 1.807], [-3.832, 3.832, 1.807], [1.278, 3.832, 1.807], [-1.278, 1.278, 1.807], [-1.278, 5.11, 2.71], [-3.832, 2.555, 2.71], [-3.832, 5.11, 2.71], [1.278, 5.11, 2.71], [-1.278, 2.555, 2.71], [0.001, 2.555, 3.603], [0.0, 5.108, 3.597], [-2.554, 2.559, 3.598], [-2.555, 5.114, 3.603], [0.001, 0.003, 3.603], [-2.556, 1.278, 4.503], [-2.558, 6.388, 4.512], [-0.002, 3.832, 4.512], [-2.553, 3.836, 4.509], [-0.003, 1.281, 4.513], [-1.277, 6.382, 5.387], [-1.28, 1.285, 5.388], [1.272, 3.847, 5.392], [-3.828, 3.828, 5.39], [-1.277, 3.84, 5.414], [-3.824, 2.545, 6.287], [1.269, 5.126, 6.287], [-3.832, 5.115, 6.298], [-1.274, 2.582, 6.34], [-1.28, 5.091, 6.342], [0.029, 2.468, 7.185], [-2.556, 7.669, 7.192], [-2.581, 5.202, 7.188], [0.017, 5.204, 7.196], [-2.571, 2.462, 7.195], [0.09, 1.246, 8.036], [-2.639, 6.424, 8.038], [0.004, 6.39, 8.146], [-3.051, 3.707, 8.998], [0.502, 3.968, 9.011], [-1.024, 1.907, 9.528], [-1.518, 5.77, 9.528], [-5.094, 2.56, 11.328], [-3.819, 5.112, 11.389], [-1.263, 3.838, 11.448], [-2.542, 1.277, 11.61], [-1.968, 5.748, 13.374], [-0.563, 1.923, 13.373], [0.708, 4.378, 13.353], [-3.238, 3.292, 13.353], [-5.096, 2.557, 15.31], [-1.263, 3.834, 15.312], [-3.818, 5.111, 15.384], [-2.54, 1.279, 15.238], [0.651, 4.535, 17.246], [-3.178, 3.131, 17.246], [-1.808, 5.808, 17.269], [-0.719, 1.859, 17.269]]}, "structure_relaxed_in_r2scan": {"lattice_angstrom": [[2.555, 5.11, 0.0], [-5.11, 2.555, 0.0], [-2.553, -0.001, 30.475]], "species": ["Pd", "Pd", "Pd", "Pd", "Nb", "Nb", "Pd", "Pd", "N", "N", "N", "B", "B", "B", "B", "B", "N", "N", "N", "N", "N", "B", "B", "B", "B", "B", "N", "N", "N", "N", "N", "B", "B", "B", "B", "B", "N", "N", "N", "N", "N", "B", "B", "B", "B", "B", "N", "N", "N", "N", "N", "B", "B", "B", "B", "B", "N", "N", "N", "N", "N", "B", "B", "B", "B", "B", "N", "N", "N", "N", "N", "B", "B", "B", "B", "B", "N", "N", "N", "N", "N", "B", "B", "B", "B", "B", "N", "N", "N", "N", "N", "B", "B", "B", "B", "B", "N", "N", "N", "Pd", "Pd", "Nb", "Nb", "Pd", "Pd", "Pd", "Pd", "Pd", "Pd", "Nb", "Nb", "Pd", "Pd", "Pd", "Pd", "Pd", "Pd", "Nb", "Nb"], "cartesian_positions_angstrom": [[-1.272, 5.112, -11.526], [1.282, 3.834, -11.464], [0.005, 1.28, -11.4], [-2.551, 2.558, -11.259], [-1.941, 6.666, -9.507], [-0.606, 3.558, -9.506], [-3.689, 4.585, -9.044], [1.14, 5.637, -9.05], [-1.271, 5.113, -8.169], [-3.815, 2.628, -8.028], [-1.294, 2.481, -8.028], [-0.05, 5.132, -7.227], [-2.491, 5.096, -7.226], [-5.053, 2.587, -7.197], [-2.555, 2.558, -7.206], [-0.056, 2.525, -7.197], [-2.57, 6.386, -6.351], [0.026, 3.837, -6.355], [0.003, 1.278, -6.302], [-2.543, 3.85, -6.307], [-0.012, 6.377, -6.307], [1.282, 3.835, -5.432], [-3.821, 3.838, -5.404], [-1.287, 1.275, -5.409], [-1.271, 3.839, -5.416], [-1.277, 6.389, -5.41], [1.277, 2.558, -4.513], [-1.277, 2.559, -4.516], [-3.832, 2.555, -4.51], [1.274, 5.111, -4.519], [-1.28, 5.111, -4.512], [0.002, 5.109, -3.612], [-2.554, 2.555, -3.61], [-2.558, 5.113, -3.608], [-0.006, -0.002, -3.617], [-0.0, 2.558, -3.612], [0.0, 6.387, -2.71], [-2.555, 3.832, -2.71], [-2.555, 6.387, -2.71], [0.0, 1.278, -2.71], [0.0, 3.832, -2.71], [1.278, 3.832, -1.807], [-1.278, 1.278, -1.807], [-1.278, 3.832, -1.807], [-1.278, 6.387, -1.807], [-3.832, 3.832, -1.807], [1.278, 5.11, -0.903], [-1.278, 2.555, -0.903], [-1.278, 5.11, -0.903], [-3.832, 2.555, -0.903], [-3.832, 5.11, -0.903], [-2.555, 5.11, 0.0], [0.0, 0.0, 0.0], [0.0, 2.555, 0.0], [0.0, 5.11, 0.0], [-2.555, 2.555, 0.0], [-2.555, 6.387, 0.903], [0.0, 1.278, 0.903], [0.0, 3.832, 0.903], [0.0, 6.387, 0.903], [-2.555, 3.832, 0.903], [-1.278, 3.832, 1.807], [-1.278, 6.387, 1.807], [-3.832, 3.832, 1.807], [1.278, 3.832, 1.807], [-1.278, 1.278, 1.807], [-1.278, 5.11, 2.71], [-3.832, 2.555, 2.71], [-3.832, 5.11, 2.71], [1.278, 5.11, 2.71], [-1.278, 2.555, 2.71], [-0.001, 2.56, 3.615], [-0.001, 5.106, 3.608], [-2.553, 2.559, 3.607], [-2.553, 5.11, 3.614], [0.0, -0.0, 3.612], [-2.554, 1.278, 4.508], [-2.546, 6.387, 4.516], [0.001, 3.835, 4.519], [-2.55, 3.832, 4.514], [0.0, 1.279, 4.512], [-1.27, 6.388, 5.417], [-1.278, 1.276, 5.41], [1.278, 3.838, 5.406], [-3.825, 3.823, 5.403], [-1.276, 3.832, 5.434], [-3.819, 2.548, 6.31], [1.266, 5.118, 6.305], [-3.832, 5.106, 6.302], [-1.28, 2.572, 6.35], [-1.272, 5.09, 6.354], [0.031, 2.501, 7.197], [-2.555, 7.666, 7.209], [-2.585, 5.164, 7.197], [0.022, 5.168, 7.227], [-2.571, 2.5, 7.228], [0.076, 1.263, 8.029], [-2.628, 6.404, 8.027], [0.003, 6.388, 8.171], [-3.078, 3.696, 9.048], [0.528, 3.974, 9.051], [-0.998, 1.941, 9.51], [-1.554, 5.73, 9.511], [-5.103, 2.557, 11.265], [-3.826, 5.112, 11.405], [-1.272, 3.834, 11.464], [-2.549, 1.278, 11.533], [-1.952, 5.776, 13.337], [-0.59, 1.892, 13.337], [0.684, 4.401, 13.308], [-3.226, 3.267, 13.308], [-5.103, 2.556, 15.24], [-1.271, 3.834, 15.243], [-3.826, 5.111, 15.28], [-2.548, 1.279, 15.203], [0.674, 4.515, 17.146], [-3.215, 3.153, 17.146], [-1.84, 5.792, 17.175], [-0.701, 1.876, 17.174]]}}, {"contact_face": "(101)", "contact_strains_percent": [5.0, -4.8], "area_angstrom2": 52.2, "formula": "B68N68Nb12Pd29", "electron_barrier_eV": 3.33, "hole_barrier_eV": 2.45, "interface_energy_J_per_m2": 4.09, "rough_electron_barriers_at_the_semiconductors_upper_and_lower_faces_from_the_field_in_its_middle_eV": [3.46, 3.2], "k_mesh": [6, 4, 1], "largest_force_eV_per_angstrom": 0.289, "relaxation_settled": true, "thickest_mixed_layer_angstrom": 0.0, "contact_atoms": 41, "contact_atoms_over_3.6_angstrom_from_the_semiconductors": 23, "structure_from_the_learned_potential": {"lattice_angstrom": [[5.11, 0.0, 0.0], [0.0, 10.22, 0.0], [2.574, 4.282, 28.229]], "species": ["Pd", "Pd", "Pd", "Pd", "Pd", "Pd", "Nb", "Nb", "Nb", "Pd", "Pd", "Pd", "N", "N", "N", "N", "B", "B", "B", "B", "B", "B", "B", "B", "N", "N", "N", "N", "N", "N", "N", "N", "B", "B", "B", "B", "B", "B", "B", "B", "N", "N", "N", "N", "N", "N", "N", "N", "B", "B", "B", "B", "B", "B", "B", "B", "N", "N", "N", "N", "N", "N", "N", "N", "B", "B", "B", "B", "B", "B", "B", "B", "N", "N", "N", "N", "N", "N", "N", "N", "B", "B", "B", "B", "B", "B", "B", "B", "N", "N", "N", "N", "N", "N", "N", "N", "B", "B", "B", "B", "B", "B", "B", "B", "N", "N", "N", "N", "N", "N", "N", "N", "B", "B", "B", "B", "B", "B", "B", "B", "N", "N", "N", "N", "N", "N", "N", "N", "B", "B", "B", "B", "B", "B", "B", "B", "N", "N", "N", "N", "N", "N", "N", "N", "B", "B", "B", "B", "Nb", "Nb", "Nb", "Pd", "Pd", "Pd", "Pd", "Pd", "Pd", "Pd", "Pd", "Nb", "Nb", "Nb", "Pd", "Pd", "Pd", "Pd", "Pd", "Pd", "Pd", "Pd", "Pd", "Nb", "Nb", "Nb", "Pd", "Pd", "Pd"], "cartesian_positions_angstrom": [[3.546, 3.009, -11.594], [2.005, 9.818, -11.573], [0.28, 6.416, -11.436], [4.614, 0.681, -10.812], [2.868, 7.453, -10.662], [0.936, 3.875, -10.681], [1.782, 1.528, -9.583], [0.501, 8.525, -9.572], [3.855, 5.333, -9.244], [4.04, 2.618, -8.966], [3.398, 9.63, -8.945], [1.311, 5.725, -8.891], [1.255, 10.182, -8.176], [3.879, 7.536, -8.117], [1.246, 2.63, -8.079], [1.285, 7.564, -7.98], [2.534, 2.609, -7.275], [2.598, 7.63, -7.24], [0.081, 10.191, -7.226], [2.807, 5.155, -7.182], [5.091, 7.61, -7.182], [4.888, 5.148, -7.175], [0.095, 2.585, -7.172], [2.39, 10.194, -7.152], [5.083, 1.265, -6.361], [2.561, 1.277, -6.356], [2.585, 3.854, -6.347], [5.107, 3.853, -6.318], [5.09, 8.94, -6.321], [2.552, 8.934, -6.303], [2.59, 6.389, -6.272], [5.102, 6.372, -6.249], [3.826, 1.27, -5.427], [1.297, 3.862, -5.42], [3.83, 8.95, -5.398], [1.279, 1.275, -5.41], [3.842, 3.832, -5.394], [1.265, 8.93, -5.393], [1.294, 6.37, -5.396], [3.835, 6.392, -5.349], [1.278, 2.559, -4.534], [3.83, 2.548, -4.527], [3.825, 0.006, -4.517], [1.277, 7.661, -4.506], [1.275, 0.001, -4.522], [1.289, 5.105, -4.506], [3.838, 5.099, -4.491], [3.83, 7.678, -4.49], [2.553, 7.668, -3.59], [2.55, 0.003, -3.607], [2.557, 2.554, -3.608], [2.56, 5.106, -3.599], [5.11, 7.666, -3.593], [5.109, 0.008, -3.609], [5.11, 2.55, -3.611], [5.12, 5.109, -3.601], [2.555, 8.942, -2.71], [2.555, 1.278, -2.71], [2.555, 3.832, -2.71], [2.555, 6.387, -2.71], [5.11, 8.942, -2.71], [5.11, 1.278, -2.71], [5.11, 3.832, -2.71], [5.11, 6.387, -2.71], [3.832, 6.387, -1.807], [3.832, 8.942, -1.807], [3.832, 1.278, -1.807], [3.832, 3.832, -1.807], [1.278, 6.387, -1.807], [1.278, 8.942, -1.807], [1.278, 1.278, -1.807], [1.278, 3.832, -1.807], [3.832, 7.665, -0.903], [3.832, 10.22, -0.903], [3.832, 2.555, -0.903], [3.832, 5.11, -0.903], [1.278, 7.665, -0.903], [1.278, 10.22, -0.903], [1.278, 2.555, -0.903], [1.278, 5.11, -0.903], [0.0, 5.11, 0.0], [0.0, 7.665, 0.0], [0.0, 0.0, 0.0], [0.0, 2.555, 0.0], [2.555, 5.11, 0.0], [2.555, 7.665, 0.0], [2.555, 0.0, 0.0], [2.555, 2.555, 0.0], [0.0, 6.387, 0.903], [0.0, 8.942, 0.903], [0.0, 1.278, 0.903], [0.0, 3.832, 0.903], [2.555, 6.387, 0.903], [2.555, 8.942, 0.903], [2.555, 1.278, 0.903], [2.555, 3.832, 0.903], [1.278, 3.832, 1.807], [1.278, 6.387, 1.807], [1.278, 8.942, 1.807], [1.278, 1.278, 1.807], [3.832, 3.832, 1.807], [3.832, 6.387, 1.807], [3.832, 8.942, 1.807], [3.832, 1.278, 1.807], [1.278, 5.11, 2.71], [1.278, 7.665, 2.71], [1.278, 10.22, 2.71], [1.278, 2.555, 2.71], [3.832, 5.11, 2.71], [3.832, 7.665, 2.71], [3.832, 10.22, 2.71], [3.832, 2.555, 2.71], [2.554, 2.549, 3.59], [2.557, 5.116, 3.596], [2.557, 7.661, 3.613], [2.556, 0.006, 3.614], [-0.003, 2.55, 3.593], [-0.0, 5.117, 3.598], [0.003, 7.664, 3.611], [0.002, 0.003, 3.611], [2.547, 3.83, 4.459], [5.103, 3.83, 4.483], [0.004, 8.942, 4.52], [5.106, 1.294, 4.516], [-0.002, 6.376, 4.525], [2.552, 1.278, 4.527], [2.558, 8.939, 4.535], [2.555, 6.391, 4.532], [3.8, 3.822, 5.352], [1.291, 3.829, 5.36], [1.29, 8.949, 5.433], [3.836, 8.949, 5.433], [3.847, 1.289, 5.43], [1.26, 6.383, 5.437], [3.853, 6.379, 5.441], [1.255, 1.295, 5.433], [1.299, 5.066, 6.289], [3.785, 2.586, 6.288], [1.235, 0.018, 6.314], [3.788, 5.055, 6.325], [3.874, 0.012, 6.334], [1.301, 2.612, 6.324], [1.269, 7.643, 6.348], [3.894, 7.648, 6.348], [2.542, 5.131, 7.048], [0.032, 7.777, 7.125], [2.555, 2.513, 7.148], [0.012, 10.219, 7.177], [5.043, 3.751, 7.606], [2.542, 0.131, 8.038], [2.613, 7.769, 8.116], [-0.0, 1.382, 8.848], [0.144, 8.826, 8.889], [1.825, 5.16, 8.919], [2.605, 2.603, 9.269], [4.359, 6.176, 9.516], [0.085, 3.592, 10.398], [3.466, 0.048, 10.565], [1.777, 7.158, 10.61], [2.753, 4.606, 11.356], [4.335, 7.991, 11.426], [0.985, 1.137, 11.345], [3.497, 2.201, 12.136], [0.141, 5.606, 12.237], [1.81, 9.08, 12.339], [0.995, 3.165, 13.06], [2.717, 6.626, 13.153], [4.437, 10.084, 13.211], [3.606, 4.176, 13.982], [0.182, 7.648, 14.014], [1.931, 0.836, 14.094], [1.078, 5.263, 14.879], [2.758, 8.673, 14.985], [4.483, 1.839, 14.99], [1.947, 2.886, 15.774], [3.663, 6.254, 15.703], [0.202, 9.696, 15.846]]}, "structure_relaxed_in_r2scan": {"lattice_angstrom": [[5.11, 0.0, 0.0], [0.0, 10.22, 0.0], [2.481, 4.266, 28.21]], "species": ["Pd", "Pd", "Pd", "Pd", "Pd", "Pd", "Nb", "Nb", "Nb", "Pd", "Pd", "Pd", "N", "N", "N", "N", "B", "B", "B", "B", "B", "B", "B", "B", "N", "N", "N", "N", "N", "N", "N", "N", "B", "B", "B", "B", "B", "B", "B", "B", "N", "N", "N", "N", "N", "N", "N", "N", "B", "B", "B", "B", "B", "B", "B", "B", "N", "N", "N", "N", "N", "N", "N", "N", "B", "B", "B", "B", "B", "B", "B", "B", "N", "N", "N", "N", "N", "N", "N", "N", "B", "B", "B", "B", "B", "B", "B", "B", "N", "N", "N", "N", "N", "N", "N", "N", "B", "B", "B", "B", "B", "B", "B", "B", "N", "N", "N", "N", "N", "N", "N", "N", "B", "B", "B", "B", "B", "B", "B", "B", "N", "N", "N", "N", "N", "N", "N", "N", "B", "B", "B", "B", "B", "B", "B", "B", "N", "N", "N", "N", "N", "N", "N", "N", "B", "B", "B", "B", "Nb", "Nb", "Nb", "Pd", "Pd", "Pd", "Pd", "Pd", "Pd", "Pd", "Pd", "Nb", "Nb", "Nb", "Pd", "Pd", "Pd", "Pd", "Pd", "Pd", "Pd", "Pd", "Pd", "Nb", "Nb", "Nb", "Pd", "Pd", "Pd"], "cartesian_positions_angstrom": [[3.584, 3.048, -11.62], [2.026, 9.852, -11.571], [0.31, 6.45, -11.493], [4.633, 0.724, -10.788], [2.899, 7.482, -10.693], [0.954, 3.919, -10.698], [1.791, 1.585, -9.578], [0.561, 8.601, -9.564], [3.854, 5.404, -9.253], [4.07, 2.71, -8.991], [3.388, 9.609, -8.986], [1.318, 5.763, -8.928], [1.276, 10.184, -8.173], [3.877, 7.512, -8.134], [1.217, 2.584, -8.05], [1.294, 7.595, -8.012], [2.532, 2.606, -7.282], [2.604, 7.621, -7.245], [0.039, 10.187, -7.262], [2.764, 5.144, -7.19], [5.096, 7.6, -7.2], [4.926, 5.133, -7.193], [0.046, 2.582, -7.162], [2.432, 10.198, -7.162], [5.079, 1.26, -6.367], [2.551, 1.278, -6.352], [2.575, 3.854, -6.343], [5.098, 3.86, -6.317], [5.1, 8.936, -6.334], [2.56, 8.932, -6.316], [2.583, 6.378, -6.278], [5.106, 6.356, -6.273], [3.818, 1.267, -5.442], [1.284, 3.857, -5.43], [3.836, 8.95, -5.422], [1.269, 1.274, -5.432], [3.831, 3.833, -5.407], [1.271, 8.932, -5.417], [1.286, 6.368, -5.412], [3.841, 6.39, -5.377], [1.278, 2.552, -4.537], [3.826, 2.547, -4.525], [3.831, 0.003, -4.518], [1.279, 7.663, -4.515], [1.274, 0.002, -4.524], [1.281, 5.105, -4.499], [3.83, 5.104, -4.494], [3.832, 7.674, -4.505], [2.555, 7.668, -3.608], [2.554, 0.002, -3.614], [2.552, 2.553, -3.615], [2.556, 5.106, -3.598], [5.11, 7.668, -3.609], [5.109, 0.002, -3.613], [5.108, 2.555, -3.619], [5.106, 5.106, -3.599], [2.555, 8.942, -2.71], [2.555, 1.278, -2.71], [2.555, 3.832, -2.71], [2.555, 6.387, -2.71], [5.11, 8.942, -2.71], [5.11, 1.278, -2.71], [5.11, 3.832, -2.71], [5.11, 6.387, -2.71], [3.832, 6.387, -1.807], [3.832, 8.942, -1.807], [3.832, 1.278, -1.807], [3.832, 3.832, -1.807], [1.278, 6.387, -1.807], [1.278, 8.942, -1.807], [1.278, 1.278, -1.807], [1.278, 3.832, -1.807], [3.832, 7.665, -0.903], [3.832, 10.22, -0.903], [3.832, 2.555, -0.903], [3.832, 5.11, -0.903], [1.278, 7.665, -0.903], [1.278, 10.22, -0.903], [1.278, 2.555, -0.903], [1.278, 5.11, -0.903], [0.0, 5.11, 0.0], [0.0, 7.665, 0.0], [0.0, 0.0, 0.0], [0.0, 2.555, 0.0], [2.555, 5.11, 0.0], [2.555, 7.665, 0.0], [2.555, 0.0, 0.0], [2.555, 2.555, 0.0], [0.0, 6.387, 0.903], [0.0, 8.942, 0.903], [0.0, 1.278, 0.903], [0.0, 3.832, 0.903], [2.555, 6.387, 0.903], [2.555, 8.942, 0.903], [2.555, 1.278, 0.903], [2.555, 3.832, 0.903], [1.278, 3.832, 1.807], [1.278, 6.387, 1.807], [1.278, 8.942, 1.807], [1.278, 1.278, 1.807], [3.832, 3.832, 1.807], [3.832, 6.387, 1.807], [3.832, 8.942, 1.807], [3.832, 1.278, 1.807], [1.278, 5.11, 2.71], [1.278, 7.665, 2.71], [1.278, 10.22, 2.71], [1.278, 2.555, 2.71], [3.832, 5.11, 2.71], [3.832, 7.665, 2.71], [3.832, 10.22, 2.71], [3.832, 2.555, 2.71], [2.555, 2.55, 3.599], [2.556, 5.119, 3.606], [2.558, 7.664, 3.63], [2.555, 0.003, 3.625], [-0.002, 2.558, 3.605], [-0.0, 5.113, 3.61], [-0.0, 7.668, 3.619], [0.0, 0.001, 3.618], [2.552, 3.833, 4.46], [5.107, 3.834, 4.499], [0.006, 8.941, 4.52], [5.114, 1.295, 4.512], [0.006, 6.38, 4.525], [2.557, 1.28, 4.524], [2.563, 8.941, 4.54], [2.563, 6.39, 4.54], [3.802, 3.823, 5.363], [1.3, 3.833, 5.364], [1.291, 8.947, 5.438], [3.838, 8.947, 5.444], [3.847, 1.289, 5.433], [1.268, 6.376, 5.449], [3.86, 6.374, 5.455], [1.263, 1.295, 5.435], [1.309, 5.065, 6.291], [3.777, 2.585, 6.294], [1.232, 0.017, 6.303], [3.8, 5.055, 6.324], [3.888, 0.013, 6.324], [1.307, 2.606, 6.307], [1.25, 7.639, 6.359], [3.899, 7.649, 6.357], [2.554, 5.056, 7.054], [0.021, 7.785, 7.144], [2.544, 2.558, 7.142], [0.02, 10.227, 7.178], [5.075, 3.732, 7.596], [2.551, 0.151, 7.981], [2.584, 7.839, 8.085], [-0.054, 1.393, 8.853], [0.162, 8.846, 8.931], [1.794, 5.185, 8.903], [2.566, 2.61, 9.27], [4.296, 6.197, 9.556], [0.059, 3.63, 10.382], [3.338, 0.052, 10.533], [1.759, 7.185, 10.569], [2.708, 4.638, 11.325], [4.265, 8.019, 11.445], [0.894, 1.171, 11.339], [3.439, 2.227, 12.096], [0.092, 5.638, 12.222], [1.742, 9.088, 12.321], [0.933, 3.197, 13.043], [2.633, 6.632, 13.141], [4.366, 10.114, 13.177], [3.554, 4.196, 13.959], [0.105, 7.676, 13.993], [1.854, 0.864, 14.056], [1.013, 5.296, 14.876], [2.688, 8.696, 14.969], [4.412, 1.866, 14.95], [1.873, 2.916, 15.747], [3.587, 6.268, 15.694], [0.127, 9.71, 15.816]]}}], "notes_on_the_results": {"notes": ["the search could add or remove atoms at the chemical potentials given, as if from a reservoir, and the interface energy includes what that gained; had the two crystals been their only source, with pure elements left over, the same cells would give 4.31 J/m², or less if those elements reacted in turn"]}, "run_times": ["structure search with the learned potential PET-MAD, 2 runs (119 to 177 atoms): 788 to 1,423 s each on 16 vCPUs (AMD EPYC, Intel Xeon).", "r²SCAN relaxation in our DFT code, 2 runs (119 to 177 atoms): 96 to 732 s each on 16 vCPUs (AMD EPYC).", "r²SCAN single point in our DFT code (119 atoms): 350 s on 16 vCPUs (AMD EPYC).", "r²SCAN single point in our DFT code (177 atoms): 133 s on 16 vCPUs (AMD EPYC)."]}